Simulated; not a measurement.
{"formula": "TlAg2MnS4", "space_group": "I-42m", "property": "band gap", "method": {"name": "HSE06, without phonons or spin–orbit coupling", "program": "dft", "known_error": "In our tests HSE06 and r²SCAN disagreed on which magnets are half-metals, as on Co₂MnSi and Co₂FeSi, and we have no test of one spin's gap against measurement."}, "notes": ["HSE06 exaggerates a metal's splitting of the spins, and can make a half-metal of one that really has no such gap, or no moments.", "The calculation keeps the crystal's symmetry, so it could miss a gap that needs orbitals or charges to order, or atoms to pair.", "The remaining notes are on the crystal's structure and ground state.", "Without a U, r²SCAN can turn an insulating sulfide or selenide with moments into a metal, as r²SCAN did GaV₄S₈ in our tests, though most such metals had no gap in HSE06 either.", "r²SCAN can give a metal moments that are too large, or that the real one lacks, and can choose the wrong order."], "structure": {"cell": {"a": 6.291, "c": 9.399}, "sites": [["Tl", "2a", 0, 0, 0], ["Ag", "4d", 0, 0.5, 0.25], ["Mn", "2b", 0, 0, 0.5], ["S", "8i", 0.1966, 0.1966, 0.3668]], "relaxed_in": "r²SCAN", "starting_structure": "a calculated one from the Alexandria database"}, "values": {"band_gap_eV": 0.0, "gap_of_one_spin_eV": 2.36}, "ground_state": {"method": "r²SCAN", "program": "dft", "energy_above_hull_meV_per_atom": 108, "band_gap_eV": 0.0, "band_gap_with_spin_orbit_eV": 0.0, "magnetic_order": "ferromagnetic"}, "notes_on_the_results": {"notes": ["The valence and conduction bands overlap, by at least 0.50 eV.", "It is a half-metal in HSE06: the minority spin has a gap of 2.36 eV, with the Fermi level about 0.2 eV above the gap's lower edge.", "In r²SCAN it is a half-metal too."]}, "run_times": {"this_property": ["HSE06 single point with band energies, 2 runs (8 atoms, 75 k-points, bands at 8 k-points, spin-polarised): 51 to 60 s each on 16 vCPUs (Intel Xeon).", "PBEsol+U single point, 4 runs (8 atoms, 16 k-points, spin-polarised): 6 to 10 s each on 4 vCPUs (Intel Xeon), summing to 34 s.", "PBEsol+U search for the lowest filling of the orbitals (8 atoms, 16 k-points, spin-polarised, light settings): 30 s on 4 vCPUs (Intel Xeon).", "Together these used 34 vCPU-minutes."]}}